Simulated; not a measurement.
{"formula": "HfAg2", "space_group": "I4/mmm", "property": "magnetic ground state among collinear orders", "method": {"name": "r²SCAN", "program": "dft", "known_error": "On metals with no moment on V to Ni or in an f shell in our tests, it told rightly whether a magnet has a net moment or is an antiferromagnet in 4 of 7, gave moments to 7 of 18 that have no magnetic order, and made weak magnets' moments several times too large. Its competing phases and elements may have used any of our builds. Put on one zero, their energies agreed within 0.13 meV per atom in nine of ten, but about one magnetic run in fifty ended in another state."}, "notes": ["The moments are spins alone, and a site's is that within a sphere whose radius is about 0.4 of its atom's shortest bond.", "The values with spin–orbit coupling rest on a further run, with no atom moved and the spins started along c. All the others leave it out.", "The polarisation is averaged over about 0.1 eV."], "caution": "Some of these results are doubtful; see the notes after them.", "structure": {"cell": {"a": 3.507, "c": 8.98}, "sites": [["Hf", "2a", 0, 0, 0], ["Ag", "4e", 0, 0, 0.3287]], "relaxed_in": "r²SCAN", "starting_structure": "a calculated one from the Alexandria database"}, "values": {"magnetic_order": "ferromagnetic", "kind_of_order_is_decided_in_this_method": false, "net_moment_μB_per_formula_unit": 0.35, "magnetisation_T": 0.075, "site_moments_μB": {"Hf": 0.19}, "spin_polarisation_at_fermi_level_percent": 4, "with_spin_orbit": {"sizes_of_spin_moments_μB": {"Hf": 0.19}, "net_spin_moment_μB_per_formula_unit": 0.34}, "without_it_on_the_same_k_points": {"sizes_of_spin_moments_μB": {"Hf": 0.19}, "net_spin_moment_μB_per_formula_unit": 0.35}, "list_of_orders": [{"order": "parallel spins", "energy_meV_per_magnetic_atom": 0}, {"order": "spins opposed in all of the Hf–Hf pairs at 5.12 Å", "energy_meV_per_magnetic_atom": 2.7}, {"order": "no moments", "energy_meV_per_magnetic_atom": 16.9}]}, "ground_state": {"method": "r²SCAN", "program": "dft", "energy_above_hull_meV_per_atom": 87}, "notes_on_the_results": {"notes": ["By their coarse meshes of k-points, the list's energies can be several meV off.", "The magnetic order is undecided, since the lowest states are too close to rank with confidence. One of them has opposed spins and no net moment, and the values are for another. DFT often gives a metal weak moments that the real one lacks, so this one's may not be real.", "This is the lowest state found from six collinear starts. The list's distances and energies, per Hf, are from rougher runs with fewer k-points, on the structure relaxed from parallel spins. With the two compared states relaxed and with the full k-points, the best other state lies within 0.1 meV per Hf of it."]}}